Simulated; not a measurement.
{"formula": "Ta6NbCo6", "space_group": "R-3m", "property": "relaxed structure and formation energy", "method": {"name": "r²SCAN", "program": "dft", "known_error": "On magnetic metals in our tests, it missed measured formation enthalpies by 0.08 eV per atom and volumes by 2% on average. Its competing phases and elements may have used any of our builds. Put on one zero, their energies agreed within 0.13 meV per atom in nine of ten, but about one magnetic run in fifty ended in another state."}, "notes": ["A learned potential took the relaxation's first steps, and DFT finished it. No distortion of lower symmetry was looked for, except any that an order of spins or orbitals brings, so the crystal may be unstable against one.", "The values with spin–orbit coupling rest on a further run, with no atom moved and the spins started along c. All the others leave it out.", "The hull is built from a list of measured and predicted phases of these elements, in the same method. Most of those were relaxed by a learned potential and then loosely by DFT, which in a few left the potential's cell as it was.", "In our tests the cohesive energies of 22 transition metals missed by 0.4 eV per atom on average, and a compound carries its elements' errors in proportion.", "The states at the Fermi level are averaged over about 0.1 eV.", "A label such as Ta1 counts that element's sites, in the structure's order.", "The formation energy is relative to bcc Ta, bcc Nb and ferromagnetic fcc Co (lower in r²SCAN than its usual form).", "Our list of phases has no other structure of this formula, so none was compared.", "r²SCAN puts the magnetic metals Cr, Fe and Co too low in energy beside many of their compounds, so one that has been made can seem unstable, most of all where that element is among its competing phases. In our tests, the formation energies of CoSb, Co₂P, Zr₂Co, HfCo₂, FeGe, FeSi and Cr₃Si lay about 0.1 to 0.2 eV per atom above measured ones, but those of Pt's alloys with Cr or Fe (CrPt₃, FePt, FePt₃ and Fe₃Pt) lay about as far below."], "caution": "Some of these results are doubtful; see the notes after them.", "values": {"formation_energy_eV_per_atom": -0.131, "energy_above_hull_meV_per_atom": 60, "cohesive_energy_eV_per_atom": 6.48, "band_gap_eV": 0.0, "states_at_fermi_level_per_eV_per_atom": 0.93, "unenhanced_sommerfeld_coefficient_mJ_per_K2_per_mol_of_atoms": 2.19, "density_g_per_cm3": 13.81, "volume_Å3_per_atom": 14.17, "magnetic_order": "ferrimagnetic", "kind_of_order_is_decided_in_this_method": false, "net_moment_μB_per_formula_unit": 1.2, "formation_energy_with_spin_orbit_eV_per_atom": -0.136, "band_gap_with_spin_orbit_eV": 0.0, "states_at_fermi_level_with_spin_orbit_per_eV_per_atom": 0.94, "dimensions_of_bonding": 3, "is_polar": false, "nearest_neighbours_Å": {"Co–Co": 2.41, "Nb–Co": 2.52, "Ta–Ta": 2.61, "Ta–Co": 2.67}, "neighbours": {"Ta1": "6 Co (3 at 2.71 and 3 at 2.72 Å) and 9 Ta (3 at 2.85, 3 at 3.12 and 3 at 3.15 Å)", "Ta2": "4 Ta (1 at 2.73 and 3 at 2.93 Å), 9 Co (3 at 2.75 and 6 at 3.01 Å) and 3 Nb at 2.87 Å", "Ta3": "8 Ta (2 at 2.61 to 2.73 and 6 at 3.12 to 3.15 Å) and 6 Co at 2.67 Å", "Nb": "6 Co at 2.52 Å and 6 Ta at 2.87 Å [icosahedron]", "Co": "4 Co (2 at 2.41 and 2 at 2.53 Å), 1 Nb at 2.52 Å and 7 Ta at 2.67 to 3.01 Å [icosahedron]"}, "lowest_mixture_of_other_formulas": [{"formula": "TaCo", "space_group": "Pm-3m", "share_of_atoms": 0.923, "formation_energy_eV_per_atom": -0.207, "structure_is_from": "the Materials Project"}, {"formula": "Nb", "share_of_atoms": 0.077}], "energy_above_that_mixture_meV_per_atom": 60}, "structure": {"cell": {"a": 4.94, "c": 26.16}, "sites": [["Ta", "6c", 0, 0, 0.1655], ["Ta", "6c", 0, 0, 0.3458], ["Ta", "6c", 0, 0, 0.4501], ["Nb", "3a", 0, 0, 0], ["Co", "18h", 0.1627, 0.8373, 0.745]], "relaxed_in": "r²SCAN", "before_relaxation": {"source": "a calculated one from the Open Quantum Materials Database", "space_group": "R-3m", "cell": {"a": 4.949, "c": 26.289}, "sites": [["Ta", "6c", 0, 0, 0.1661], ["Ta", "6c", 0, 0, 0.3459], ["Ta", "6c", 0, 0, 0.4501], ["Nb", "3a", 0, 0, 0], ["Co", "18h", 0.163, 0.837, 0.7453]]}}, "notes_on_the_results": {"notes": ["The relaxed crystal is itself among the listed phases, one from OQMD.", "The magnetic order is undecided, since the lowest states are too close to rank with confidence. DFT often gives a metal weak moments that the real one lacks, so this one's may not be real.", "In its magnetic order, a distortion strains the crystal by up to 0.7%, which is averaged out in the structure that is given."]}, "run_times": {"relaxation_and_ground_state": ["The learned potential PET-OMat, first guess at the structure, which DFT may not use (13 atoms): 13 s on 4 vCPUs (AMD EPYC).", "r²SCAN single point, 6 runs (13 atoms): from 8 s (196 k-points, light settings) to 31 s (196 k-points, spin-polarised, light settings) on 4 vCPUs (AMD EPYC), summing to 2.0 min.", "r²SCAN single point, 12 runs (spin-polarised): from 18 s (26 atoms, 98 k-points, light settings) to 2.0 min (13 atoms, 500 k-points) on 16 vCPUs (AMD EPYC), summing to 9.1 min.", "r²SCAN relaxation, 6 runs: from 13 s (13 atoms, 256 k-points, 6 steps) to 3.2 min (13 atoms, 256 k-points, spin-polarised, 8 steps) on 16 vCPUs (AMD EPYC), summing to 7.0 min.", "r²SCAN single point (13 atoms, 50 k-points, spin-polarised): 85 s on 4 vCPUs (AMD EPYC).", "r²SCAN single point with band energies (13 atoms, 500 k-points, bands at 339 k-points, spin-polarised): 80 s on 16 vCPUs (AMD EPYC).", "r²SCAN single point with density of states (13 atoms, 108 k-points, 864-point k-mesh for the density of states, spin-polarised): 25 s on 16 vCPUs (AMD EPYC).", "r²SCAN+SOC single point with density of states (13 atoms, 108 k-points, 864-point k-mesh for the density of states): 1.9 min on 16 vCPUs (AMD EPYC).", "Together these used 5.5 vCPU-hours."]}}